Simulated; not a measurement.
{"formula": "AcCl3", "space_group": "P6_3/m", "property": "point defect", "of": {"defect": "F on Cl's site"}, "method": {"name": "r²SCAN+rVV10 supercell at one k-point, searched from several starting structures in PBEsol, corrected for its size, and set against HSE06's band edges", "program": "VASP 6.6.1, with our DFT code for the band edges and the permittivity, and pydefect 0.10.1 for the correction", "known_error": "This sort of defect wasn't checked systematically, but donors' levels deeper than 0.1 eV were 0.4 eV from measured ones on average, and anion vacancies' 0.6 eV; formation energies were 0.5 eV off for Schottky and Frenkel pairs, nearly all in halides, and a like calculation of neutral oxygen vacancies was 0.8 eV off."}, "notes": ["Charges from +2 to −2 were calculated, in a supercell of 48 atoms whose images lie 11.9 Å apart. There, at one mean-value k-point, away from Γ, VASP relaxed 16 defect structures with PBEsol, and then, with r²SCAN+rVV10, the best at each charge that the defect held. A relaxation stops, often at its first step in the second functional, once it is predicted to gain under 4 meV more in the first or 8 meV in the second, and that gain is counted. One that runs out of steps may have up to 50 meV left. The size correction (after Kumagai and Oba) uses a static permittivity of 7.0 to 9.3 by axis.", "An electron that might trap itself beside it wasn't sought. Only the nearest neighbours are listed, so longer bonds may be left out.", "The remaining notes are on the crystal's structure and ground state.", "The gap of a halide in r²SCAN+rVV10 is typically 25 to 35% too narrow, by our tests."], "caution": "Some of these results are doubtful; see the notes after them.", "structure": {"cell": {"a": 7.615, "c": 4.553}, "sites": [["Ac", "2c", "1/3", "2/3", 0.25], ["Cl", "6h", 0.3861, 0.0867, 0.25]], "relaxed_in": "r²SCAN+rVV10", "starting_structure": "a measured one from the Crystallography Open Database"}, "values": {"stable_charges": null, "transition_levels": null, "formation_energy_with_fermi_level_at_valence_band_top_eV": null, "formation_energy_with_fermi_level_in_mid_gap_eV": null}, "ground_state": {"method": "r²SCAN+rVV10", "program": "our DFT code", "energy_above_hull_meV_per_atom": 0, "magnetic_order": "none"}, "notes_on_the_results": {"notes": ["The band edges are HSE06's, by our DFT code, 6.4 eV apart. Aligned by the mean electrostatic potential, HSE06's valence-band top lies 0.57 eV below r²SCAN+rVV10's, and its conduction-band bottom 0.22 eV above r²SCAN+rVV10's, whose gap is 5.58 eV with the supercell's settings. These values leave out spin–orbit coupling, which narrows the ground state's gap by 0.05 eV. Unless it is said below, a deep level stays put while those edges move, so its depth changes by that edge's shift.", "The defect's levels aren't settled, since at a charge of +2 the whole cell rearranged. Started from the same rearrangement, the perfect supercell gains nothing that matters in PBEsol, so the rearrangement is the defect's own, and reaches too far for this cell.", "The study goes on without counting those runs of the defect, so none of the numbers below is settled. That leaves no calculated state at a charge of +2, though one there may be stable. It may lie far lower, so any formation energy below may be far too high, and any charge beyond those that were calculated is a guess. As the Fermi level rises through the gap, the defect's charge goes from +1 to 0. (+1/0) lies 0.89 eV above the valence-band top and 5.48 eV below the conduction-band bottom: its hole traps itself on a pair of Cl that were 3.45 Å apart. That comes from the closed shell's own orbital, counted from the band edge, which avoids the self-interaction that spreads such a carrier. This level moves with that edge, so HSE06's shift is no part of its depth. This study doesn't try the perfect crystal, which may trap a hole as deeply by itself.", "At a charge of 0, it has 3 Ac at 2.63 to 2.74 Å and 6 Cl at 3.01 to 3.65 Å, where Cl had 3 Ac at 3.02 to 3.04 Å and 8 Cl at 3.50 Å (of which 2 Cl are now 3.78 Å away), and lies 0.6 Å off the site. At a charge of +1 the defect has the trapped hole. It is shared by two Cl, which close from 3.45 to 2.68 Å and hold 52% and 44% of its orbital.", "Formation energy, not settled: 0.46 eV with the Fermi level in mid-gap (−0.43 eV at the valence-band top and 0.46 eV at the conduction-band bottom), under the conditions of growth that favour the defect most, with chemical potentials, counted from the elements at 0 K, of −6.17 eV for F and −3.95 eV for Cl, in equilibrium with solid AcF₃ (structure by analogy). Where the energy is below zero, the defect would form until it had moved the Fermi level.", "At a charge of +1 the defect can capture an electron from the conduction-band bottom, which frees 5.48 eV. Its luminescence isn't settled, since its levels aren't, so these numbers are only for information. The atoms then move, by 8.9 amu^½ Å in mass-weighted distance, and give 1.84 eV to phonons, so the emission peaks at 3.64 eV. Of that relaxation, 0.29 eV is the correction for the cell's size, mostly for the ions' polarisation beyond it. The motion and its forces are only those within the cell. By the forces that set off that motion, the phonons' mean energy is 25 meV, and so the Huang–Rhys factor is 75. That makes the band 0.50 eV wide at half its height in the cold, and 0.75 eV at 300 K. The two states' parabolas cross 1.8 eV up, which is the classical barrier to capture without light. Any error in HSE06's gap passes into these energies.", "At a charge of +2 at least one starting structure didn't settle, or rearranged the whole cell, and is left out.", "These further numbers aren't settled. A state at a charge of +2 isn't counted, since the whole cell rearranged. If it is counted, then by r²SCAN+rVV10's own states, at +2, 0, −1 and −2, without the trapped one, (+2/0) lies 0.26 eV above the valence-band top.", "The remaining notes are on the crystal's structure and ground state.", "Learned potentials relaxed some other structures of this formula and put them higher, and DFT didn't calculate them, so one may still be lower."]}, "run_times": {"this_property": ["Our DFT code, r²SCAN single point, 2 runs (8 atoms): 4 s (45 k-points) and 9 s (200 k-points) on 4 vCPUs (AMD EPYC).", "Our DFT code, r²SCAN single point with band energies, 3 runs (8 atoms): from 4 s (45 k-points, bands at 11 k-points) to 10 s (112 k-points, bands at 4 k-points) on 4 vCPUs (AMD EPYC), summing to 23 s.", "Our DFT code, HSE06 single point with band energies (8 atoms, 36 k-points, bands at 1 k-point): 40 s on 16 vCPUs (AMD EPYC).", "Our DFT code, r²SCAN DFPT Γ-point phonons, permittivity and Born charges with their ground state (8 atoms, 45 k-points, 96-point k-mesh for the field's response in a reduced basis, 640-point k-mesh for the sum of the electric susceptibility): 2.0 min on 16 vCPUs (AMD EPYC).", "pydefect, finite-size charge corrections, 23 runs: 2 to 3 s each on 4 vCPUs (Intel Xeon), summing to 50 s.", "Its runs, timed or not, include those on the perfect crystal, and any on an element, but not those behind its hull of competing phases."]}}